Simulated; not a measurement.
{"formula": "SrMg2In4Al", "space_group": "R-3m", "property": "relaxed structure and formation energy", "method": {"name": "r²SCAN", "program": "dft", "known_error": "On alloys and other crystals with few anions or none in our tests, it missed measured formation enthalpies by 0.05 eV per atom and volumes by 1.5% on average. Its competing phases and elements may have used any of our builds. Put on one zero, their energies agreed within 0.13 meV per atom in nine of ten, but about one magnetic run in fifty ended in another state."}, "notes": ["A learned potential took the relaxation's first steps, and DFT finished it. No distortion of lower symmetry was looked for, except any that an order of spins or orbitals brings, so the crystal may be unstable against one.", "The hull is built from a list of measured and predicted phases of these elements, in the same method. Most of those were relaxed by a learned potential and then loosely by DFT, which in a few left the potential's cell as it was.", "The states at the Fermi level are averaged over about 0.1 eV.", "A label such as In1 counts that element's sites, in the structure's order.", "Our list of phases has no other structure of this formula, so none was compared."], "structure": {"cell": {"a": 5.023, "c": 28.372}, "sites": [["Sr", "3a", 0, 0, 0], ["Mg", "6c", 0, 0, 0.239], ["In", "6c", 0, 0, 0.1296], ["In", "6c", 0, 0, 0.4003], ["Al", "3b", 0, 0, 0.5]], "relaxed_in": "r²SCAN", "before_relaxation": {"source": "a calculated one from the Alexandria database", "space_group": "R-3m", "cell": {"a": 5.091, "c": 28.016}, "sites": [["Sr", "3a", 0, 0, 0], ["Mg", "6c", 0, 0, 0.243], ["In", "6c", 0, 0, 0.1292], ["In", "6c", 0, 0, 0.3983], ["Al", "3b", 0, 0, 0.5]]}}, "values": {"formation_energy_eV_per_atom": -0.182, "energy_above_hull_meV_per_atom": 129, "cohesive_energy_eV_per_atom": 2.48, "band_gap_eV": 0.0, "states_at_fermi_level_per_eV_per_atom": 0.4, "unenhanced_sommerfeld_coefficient_mJ_per_K2_per_mol_of_atoms": 0.94, "density_g_per_cm3": 5.0, "volume_Å3_per_atom": 25.83, "magnetic_order": "none", "dimensions_of_bonding": 3, "is_polar": false, "nearest_neighbours_Å": {"In–Al": 2.83, "Mg–In": 3.0, "Sr–In": 3.47}, "neighbours": {"Sr": "8 In (6 at 3.47 and 2 at 3.68 Å) and 6 Mg at 3.95 Å", "Mg": "7 In (3 at 3.00, 3 at 3.07 and 1 at 3.10 Å), 3 Al at 3.55 Å and 3 Sr at 3.95 Å", "In1": "4 Mg (3 at 3.07 and 1 at 3.10 Å), 3 Al at 3.08 Å, 6 In (3 at 3.40 and 3 at 3.58 Å) and 1 Sr at 3.68 Å", "In2": "1 Al at 2.83 Å, 3 Mg at 3.00 Å, 3 In at 3.40 Å and 3 Sr at 3.47 Å", "Al": "8 In (2 at 2.83 and 6 at 3.08 Å) [cube]"}, "lowest_mixture_of_other_formulas": [{"formula": "SrMgIn3", "space_group": "I-4m2", "share_of_atoms": 0.625, "formation_energy_eV_per_atom": -0.444, "structure_is_from": "the Materials Project"}, {"formula": "MgIn", "space_group": "P4/mmm", "share_of_atoms": 0.25, "formation_energy_eV_per_atom": -0.136, "structure_is_from": "the Materials Project"}, {"formula": "Al", "share_of_atoms": 0.125}], "energy_above_that_mixture_meV_per_atom": 129}, "notes_on_the_results": {"notes": ["The formation energy is relative to fcc Sr (ferromagnetic in r²SCAN, unlike the real metal; the moments lower that metal by about 8 meV per Sr atom), hcp Mg, tetragonal In and fcc Al.", "No moments survive from a start with parallel spins."]}, "run_times": {"relaxation_and_ground_state": ["The learned potential PET-MAD, first guess at the structure, which DFT may not use (8 atoms): 12 s on 4 vCPUs (Intel Xeon).", "r²SCAN single point, 4 runs (8 atoms): from 5 s (196 k-points, light settings) to 9 s (500 k-points) on 4 vCPUs, summing to 27 s.", "r²SCAN relaxation (8 atoms, 242 k-points, 6 steps): 6 s on 16 vCPUs (AMD EPYC).", "r²SCAN single point with band energies (8 atoms, 256 k-points, bands at 150 k-points): 8 s on 16 vCPUs (AMD EPYC).", "Together these used 6.3 vCPU-minutes."]}}